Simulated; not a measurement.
{"formula": "La2RuCu", "space_group": "Fm-3m", "property": "relaxed structure and formation energy", "method": {"name": "r²SCAN", "program": "dft", "known_error": "On alloys and other crystals with few anions or none in our tests, it missed measured formation enthalpies by 0.05 eV per atom and volumes by 1.5% on average. Its competing phases and elements may have used any of our builds. Put on one zero, their energies agreed within 0.13 meV per atom in nine of ten, but about one magnetic run in fifty ended in another state."}, "notes": ["A learned potential took the relaxation's first steps, and DFT finished it. No distortion of lower symmetry was looked for, except any that an order of spins or orbitals brings, so the crystal may be unstable against one.", "The hull is built from a list of measured and predicted phases of these elements, in the same method. Most of those were relaxed by a learned potential and then loosely by DFT, which in a few left the potential's cell as it was.", "In our tests the cohesive energies of 22 transition metals missed by 0.4 eV per atom on average, and a compound carries its elements' errors in proportion.", "The states at the Fermi level are averaged over about 0.1 eV.", "The formation energy is relative to double hcp La, hcp Ru and fcc Cu.", "The relaxed crystal is itself among the listed phases, one from the Materials Project."], "structure": {"cell": {"a": 7.171}, "sites": [["La", "8c", 0.25, 0.25, 0.25], ["Ru", "4a", 0, 0, 0], ["Cu", "4b", 0.5, 0.5, 0.5]], "relaxed_in": "r²SCAN", "before_relaxation": {"source": "a calculated one from the Materials Project", "space_group": "Fm-3m", "cell": {"a": 7.171}, "sites": [["La", "8c", 0.25, 0.25, 0.25], ["Ru", "4a", 0, 0, 0], ["Cu", "4b", 0.5, 0.5, 0.5]]}}, "values": {"formation_energy_eV_per_atom": -0.154, "energy_above_hull_meV_per_atom": 103, "cohesive_energy_eV_per_atom": 4.67, "band_gap_eV": 0.0, "states_at_fermi_level_per_eV_per_atom": 0.66, "unenhanced_sommerfeld_coefficient_mJ_per_K2_per_mol_of_atoms": 1.55, "density_g_per_cm3": 7.97, "volume_Å3_per_atom": 23.05, "magnetic_order": "none", "dimensions_of_bonding": 3, "is_polar": false, "nearest_neighbours_Å": {"La–Cu": 3.11, "La–Ru": 3.11}, "neighbours": {"La": "4 Ru at 3.11 Å, 4 Cu at 3.11 Å and 6 La at 3.59 Å", "Ru": "8 La at 3.11 Å and 6 Cu at 3.59 Å", "Cu": "8 La at 3.11 Å and 6 Ru at 3.59 Å"}, "lowest_mixture_of_other_formulas": [{"formula": "La2Ru", "space_group": "Pnma", "share_of_atoms": 0.6, "formation_energy_eV_per_atom": -0.319, "structure_is_from": "OQMD"}, {"formula": "LaCu5", "space_group": "P6/mmm", "share_of_atoms": 0.3, "formation_energy_eV_per_atom": -0.137, "structure_is_from": "the Materials Project"}, {"formula": "LaRu", "space_group": "P6_3/mmc", "share_of_atoms": 0.1, "formation_energy_eV_per_atom": -0.244, "structure_is_from": "OQMD"}], "energy_above_that_mixture_meV_per_atom": 103}, "notes_on_the_results": {"notes": ["Another structure of this formula, one from OQMD in space group P2_1/m, lies 83 meV per atom below the crystal. That structure has a formation energy of −0.237 eV per atom and 24.2 Å³ per atom, and is listed with 8 atoms in its primitive cell. On its own mesh of k-points, that structure's gap is zero in r²SCAN.", "No lower state came from starting with parallel or opposed spins."]}, "run_times": {"relaxation_and_ground_state": ["The learned potential PET-MAD, first guess at the structure, which DFT may not use (4 atoms): 15 s on 4 vCPUs (AMD EPYC).", "r²SCAN single point, 14 runs: from 4 s (4 atoms, 7×7×7 k-mesh, light settings) to 45 s (8 atoms, 216 k-points, spin-polarised, light settings) on 4 vCPUs (Intel Xeon), summing to 3.2 min.", "r²SCAN relaxation, 2 runs (4 atoms): 10 s (432 k-points, 5 steps) and 25 s (13×13×13 k-mesh, 4 steps) on 4 vCPUs (Intel Xeon).", "r²SCAN single point with band energies (4 atoms, 8×8×8 k-mesh, bands at 96 k-points): 6 s on 4 vCPUs (Intel Xeon).", "Together these used 17 vCPU-minutes."]}}